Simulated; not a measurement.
{"formula": "Na3SbS4", "space_group": "P-42_1c", "property": "relaxed structure and ground state", "method": {"name": "PBE", "program": "dft", "in_general": "The crystal is relaxed with density functional theory in a plane-wave PAW code, using PBE, a GGA functional, with spin. DFT starts from a learned potential's guess (PET-MAD or PET-OMat) where that lies near the starting structure, and from the starting structure too where the guess goes far. A few collinear magnetic orders are tried wherever a moment survives, and the relaxation keeps the starting symmetry unless such an order lowers it. All this is at 0 K, for perfectly ordered crystals, without zero-point energy, spin–orbit coupling, a Hubbard U or long-range dispersion forces."}, "structure": {"cell": {"a": 7.228, "c": 7.386}, "sites": [["Na", "2a", 0, 0, 0], ["Na", "4d", 0, 0.5, 0.0787], ["Sb", "2b", 0, 0, 0.5], ["S", "8e", 0.1706, 0.208, 0.3178]], "relaxed_in": "PBE", "starting_structure": "a measured one from the Crystallography Open Database", "before_relaxation": {"space_group": "P-42_1c", "cell": {"a": 7.165, "c": 7.29}, "sites": [["Na", "2a", 0, 0, 0], ["Na", "4d", 0, 0.5, 0.0601], ["Sb", "2b", 0, 0, 0.5], ["S", "8e", 0.1724, 0.2056, 0.3171]]}}, "values": {"volume_Å3_per_atom": 24.12, "density_g_per_cm3": 2.74, "formation_energy_eV_per_atom": -0.774, "band_gap_eV": 1.9, "least_direct_gap_eV": 1.9, "magnetic_order": "none"}, "measured": ["Measured at an unlisted temperature: a = 7.165 Å and c = 7.290 Å (Gamo et al., ACS Applied Energy Materials, 2021; COD 4518779). The relaxed volume is 3.1% larger. In the measured cell, the relaxed fractional coordinates put every atom within 0.14 Å of its measured place."], "notes_on_the_results": {"notes": ["Relaxed Na₃SbS₄: space group P-42_1c, 16 atoms in the primitive cell, 24.12 Å³ per atom, 2.74 g/cm³", "Neighbours: Na1 has 8 S (4 at 3.05 and 4 at 3.45 Å) [NaS₈ triangular dodecahedron]. Na2 has 6 S (2 at 2.92, 2 at 3.02 and 2 at 3.11 Å). Sb has 4 S at 2.36 Å [SbS₄ tetrahedron]. S has 1 Sb at 2.36 Å and 5 Na at 2.92 to 3.45 Å. The shortest Na–Na distance is 3.66 Å and Na–Sb 3.66 Å.", "Formation energy: −0.774 eV per atom, from bcc Na (space group Im-3m), rhombohedral Sb (space group R-3m) and orthorhombic S₈ (space group Fddd).", "Magnetism: no moments survive from a start with parallel spins.", "Band gap (PBE): 1.90 eV, direct, at Γ."]}, "run_times": {"this_calculation": ["PBE single point, 2 runs (16 atoms): 11 s (36 k-points, spin-polarised) and 12 s (5×5×5 k-mesh) on 4 vCPUs (AMD EPYC).", "PBE relaxation (16 atoms, 36 k-points, 7 steps): 20 s on 4 vCPUs (AMD EPYC).", "PBE single point with band energies, 2 runs (16 atoms, 36 k-points): 8 s (bands at 3 k-points) and 11 s (bands at 24 k-points) on 4 vCPUs (AMD EPYC).", "Together these used 4.1 vCPU-minutes."]}}